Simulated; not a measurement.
{"formula": "K2CuIn3Se6", "space_group": "C2/c", "property": "the gap in a hybrid made for molecules, with unscreened exchange at long range", "method": {"name": "a long-range corrected hybrid, starting from the crystal as relaxed in r²SCAN+rVV10", "program": "dft", "settings": {"hybrid": "LC-wPBE"}, "run_in": "LC-ωPBE", "as_run": ["The DFT code calculated the crystal as relaxed in r²SCAN+rVV10, with no atom moved, in LC-ωPBE, which has no exact exchange at short range and 100% at long range, on PBE."], "in_general": "CAM-B3LYP (Yanai et al., 2004) and LC-ωPBE (Vydrov and Scuseria, 2006) lack a crystal's screening. Spin–orbit coupling and zero-point motion are left out. Allowing for those, in our tests CAM-B3LYP's gaps were 1 to 3 eV too wide in semiconductors and main-group oxides, and LC-ωPBE's 4 to 5, reaching 5 and 7 with partly filled d shells. CAM-B3LYP was within about 1 eV in alkali halides and alkaline-earth fluorides. The DFT code gives the levels and the moments. Our own scripts find the band edges, taking levels between the k-mesh's points from a like hybrid of shorter range."}, "notes": ["The DFT code calculated the crystal as relaxed in r²SCAN+rVV10, with no atom moved, in LC-ωPBE, which has no exact exchange at short range and 100% at long range, on PBE."], "values": {"band_gap_by_LC-ωPBE_in_eV": 6.44}, "structure": {"cell": {"a": 11.464, "b": 11.473, "c": 21.231, "beta": 97.87}, "sites": [["K", "8f", 0.0696, 0.1747, 0.0838], ["K", "8f", 0.1538, 0.451, 0.4162], ["Cu", "8f", 0.25, 0.1869, 0.75], ["In", "4e", 0, 0.0613, 0.25], ["In", "4e", 0, 0.5647, 0.25], ["In", "8f", 0.0346, 0.1869, 0.8859], ["In", "8f", 0.2154, 0.437, 0.6138], ["Se", "8f", 0.061, 0.3217, 0.5381], ["Se", "8f", 0.1037, 0.4218, 0.1794], ["Se", "8f", 0.1247, 0.0595, 0.68], ["Se", "8f", 0.1395, 0.2042, 0.3206], ["Se", "8f", 0.1602, 0.3145, 0.82], ["Se", "8f", 0.1686, 0.0521, 0.962]], "relaxed_in": "r²SCAN+rVV10", "starting_structure": "a measured one from the Crystallography Open Database"}, "notes_on_the_results": {"notes": ["Band gap (LC-ωPBE): 6.44 eV, direct, at Γ. r²SCAN+rVV10's own gap is 1.11 eV, and direct."]}, "run_times": {"this_calculation": ["LC-ωPBE single point (48 atoms, 4 k-points): 9.7 min on 32 vCPUs (AMD EPYC)."]}}